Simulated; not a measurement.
{"formula": "Mo3Te2S4", "space_group": "P3m1", "property": "electric field gradients and quadrupole couplings", "method": {"name": "r²SCAN+rVV10", "program": "dft", "known_error": "In our tests on 74 crystals, 83 quadrupole couplings of various elements lay typically 10% from the measured ones, and within 25% four times in five, though small ones can be far off."}, "notes": ["The gradients are for atoms at rest. Vzz is the tensor's principal value of largest size. A coupling is the size of eQVzz/h, for the isotope's tabulated quadrupole moment Q (Stone, IAEA, INDC(NDS)-0833, 2021). A site's number counts its element's sites in the structure's order.", "Spin–orbit coupling is left out, which can move the gradients at and beside Te. In our tests it moved some heavy elements' by next to nothing, and Bi's in Bi₂Se₃ by over half."], "caution": "The crystal's structure or ground state is in some doubt; see the notes after the results.", "values": {"sites": {"Mo1": {"Vzz_1e21_V_per_m2": -1.11, "asymmetry": 0.0, "isotope": "95Mo", "quadrupole_coupling_size_MHz": 0.59, "highest_NQR_line_MHz": 0.177}, "Mo2": {"Vzz_1e21_V_per_m2": -8.97, "asymmetry": 0.0, "isotope": "95Mo", "quadrupole_coupling_size_MHz": 4.77, "highest_NQR_line_MHz": 1.43}, "Mo3": {"Vzz_1e21_V_per_m2": -9.07, "asymmetry": 0.0, "isotope": "95Mo", "quadrupole_coupling_size_MHz": 4.83, "highest_NQR_line_MHz": 1.45}, "Te1": {"Vzz_1e21_V_per_m2": -20.3, "asymmetry": 0.0}, "Te2": {"Vzz_1e21_V_per_m2": -19.8, "asymmetry": 0.0}, "S1": {"Vzz_1e21_V_per_m2": -6.08, "asymmetry": 0.0, "Vzz_axis": "along c", "isotope": "33S", "quadrupole_coupling_size_MHz": 10.2, "highest_NQR_line_MHz": 5.1}, "S2": {"Vzz_1e21_V_per_m2": -5.79, "asymmetry": 0.0, "Vzz_axis": "along c", "isotope": "33S", "quadrupole_coupling_size_MHz": 9.72, "highest_NQR_line_MHz": 4.86}, "S3": {"Vzz_1e21_V_per_m2": -6.15, "asymmetry": 0.0, "Vzz_axis": "along c", "isotope": "33S", "quadrupole_coupling_size_MHz": 10.3, "highest_NQR_line_MHz": 5.16}, "S4": {"Vzz_1e21_V_per_m2": -6.08, "asymmetry": 0.0, "Vzz_axis": "along c", "isotope": "33S", "quadrupole_coupling_size_MHz": 10.2, "highest_NQR_line_MHz": 5.1}}}, "structure": {"cell": {"a": 3.283, "c": 20.191}, "sites": [["Mo", "1a", 0, 0, 0], ["Mo", "1a", 0, 0, 0.3635], ["Mo", "1b", "1/3", "2/3", 0.667], ["Te", "1b", "1/3", "2/3", 0.0941], ["Te", "1b", "1/3", "2/3", 0.9058], ["S", "1a", 0, 0, 0.5917], ["S", "1a", 0, 0, 0.7424], ["S", "1b", "1/3", "2/3", 0.2881], ["S", "1b", "1/3", "2/3", 0.4388]], "relaxed_in": "r²SCAN+rVV10", "starting_structure": "a calculated one from the Alexandria database"}, "ground_state": {"method": "r²SCAN+rVV10", "program": "dft", "energy_above_hull_meV_per_atom": 84, "magnetic_order": "none"}, "notes_on_the_results": {"notes": ["By Löwdin's projections, S1's p orbital along the axis of Vzz holds 1.55 electrons, and the two across it 1.39 each on average; S3's p orbital along the axis of Vzz holds 1.57 electrons, and the two across it 1.39 each on average; S4's p orbital along the axis of Vzz holds 1.55 electrons, and the two across it 1.39 each on average. These counts move charge from anions to cations, so they compare only between sites with like neighbours, and to about 0.03 electron. In our tests an imbalance of under 0.2 electron followed the gradient poorly.", "At Mo1, Mo2, Mo3, Te1 and Te2, a coarser mesh of k-points may change the gradient by up to a quarter, or by 0.04 × 10²¹ V/m² where it is small.", "The remaining notes are on the crystal's structure and ground state.", "The ground state's bands, in r²SCAN+rVV10, touch or overlap only slightly, and that functional can close a real gap."]}, "run_times": {"this_property": ["r²SCAN+rVV10 single point with electric field gradients, 2 runs (9 atoms): 22 s (1,444 k-points) and 27 s (2,500 k-points) on 16 vCPUs.", "r²SCAN+rVV10 single point (9 atoms, 450 k-points): 45 s on 4 vCPUs (AMD EPYC).", "Together these used 16 vCPU-minutes."]}}